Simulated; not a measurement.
{"material": "amorphous Al₅₁Hf₂₉Ti₂₀ oxide", "family": "amorphous high-κ oxides", "design": {"base": "Al", "second": "Hf", "second_percent": 29, "third": "Ti", "third_percent": 20, "fourth": null, "fourth_percent": 0, "nitrogen": 0}, "nominal_atomic_percent": {"Al": 18.58, "Hf": 10.56, "O": 63.57, "Ti": 7.29}, "method": "One cell of this glass, which learned potentials quenched from the melt and DFT then relaxed. One cell's values scatter about the glass's. Springs kept the hot anions from pairing. So fast a quench leaves more disorder than a real glass has, and the composition may really crystallise or unmix. VASP then calculated the cells in r²SCAN+rVV10 at one k-point, without spin. A cell counts as relaxed if no force is over 0.15 eV/Å. A learned potential proposes how the ions follow a strain or a field, and directions in which it slides are pinned. That can leave one cell's modulus a fifth too high. The moduli are Voigt's averages, an upper bound. Neighbours are counted within 1.32 times the cation's usual distance to its three nearest anions, and their means are over the cations. The mean bond length averages each kind of bond's median. The formation energy is from the elements' crystals and molecules, whose runs had their own cutoff and k-meshes, with no correction. The electrons' responses are plain r²SCAN's. The spectrum is of independent electrons on a finer mesh, with the empty bands raised by HSE06's shift. Tauc's line is fitted where α is 30,000 to 200,000 per cm, and no gap is given where it ends well below the cells' lowest transitions. The index is at 633 nm, from ε∞ in a finite field, with that spectrum's dispersion.", "check_against_measurements": {"summary": "Against measurements on dense films and bulk glasses of oxides and oxynitrides, this method's mean error, and its root-mean-square error in a change, were: density 1% low and 5% (45 cases); Young's modulus 18% low and 21% (29 cases); index 1% high and 3% (34 cases); dielectric constant κ 3% low and 37% (76 cases); Tauc gap 13% low and 23% (31 cases, and 1 with no value). Over amorphous materials of all sorts, they were 1% high and 2% for 50 bond lengths, and 1% high and 13% for 53 coordination numbers. No formation energy or thermal conductivity was compared.", "properties": {"density": {"bar": "met", "least_change_taken_as_resolved": "12%"}, "Young's modulus": {"bar": "missed, with an error in a change of 21% (23% among films), against a bar of 11% and 64% for predicting no change", "least_change_taken_as_resolved": "26%"}, "refractive index": {"bar": "missed, with an error in a change of 4.1% among films, against a bar of 3.5% and 19% for predicting no change", "least_change_taken_as_resolved": "7%"}, "dielectric constant κ": {"bar": "missed, with an error in a change of 37% (45% among films), against a bar of 15% and 90% for predicting no change", "least_change_taken_as_resolved": "57%"}, "Tauc gap": {"bar": "missed, with an error in a change of 23%, against a bar of 9% and 39% for predicting no change", "least_change_taken_as_resolved": "26%"}, "mean bond length": {"bar": "missed, with an error in a change of 2.7% among films, against a bar of 2% and 22% for predicting no change", "least_change_taken_as_resolved": "4%"}, "mean coordination number": {"bar": "missed, with an error in a change of 13% (15% among films), against a bar of 10% and 69% for predicting no change", "least_change_taken_as_resolved": "17%"}}}, "atoms_in_the_cell": {"Al": 18, "Hf": 10, "O": 61, "Ti": 7}, "density_g_per_cm3": 5.609, "youngs_modulus_gpa": 139.841, "mean_coordination": 5.486, "mean_bond_length_angstrom": 1.947, "formation_energy_ev_per_atom": -3.383, "static_dielectric_constant": 15.327, "refractive_index": 1.988, "tauc_gap_ev": 4.456, "bulk_modulus_gpa": 134.23, "shear_modulus_gpa": 52.716, "electronic_dielectric_constant": 3.83, "hse06_gap_between_levels_at_gamma_ev": 3.956, "failures": [], "structure_from_the_learned_potential": {"cubic_cell_side_angstrom": 10.212, "positions_angstrom": {"Al": [[7.758, 6.906, 2.502], [8.017, 7.654, 5.075], [5.452, 3.239, 4.849], [5.003, 7.761, 4.747], [6.693, 9.841, 8.512], [2.232, 2.862, 9.384], [1.813, 4.684, 6.951], [4.878, 5.774, 2.374], [2.521, 4.351, 3.975], [9.327, 2.192, 0.099], [1.431, 6.32, 9.224], [5.461, 0.282, 2.962], [1.719, 9.738, 9.072], [7.72, 9.836, 1.184], [7.373, 4.75, 0.257], [2.598, 2.28, 5.477], [4.857, 0.27, 5.983], [8.353, 3.726, 5.465]], "Hf": [[1.38, 1.258, 2.486], [6.35, 5.754, 7.342], [6.701, 2.52, 7.838], [9.195, 6.87, 8.181], [2.649, 8.28, 2.606], [1.728, 9.268, 5.606], [4.292, 0.629, 0.125], [4.759, 3.023, 1.976], [4.069, 5.021, 9.567], [0.247, 4.917, 1.359]], "O": [[2.255, 9.997, 3.635], [7.256, 10.197, 2.865], [0.247, 0.262, 8.202], [5.101, 6.802, 6.306], [0.802, 8.12, 9.225], [7.911, 3.161, 9.883], [3.829, 3.091, 0.032], [8.074, 9.387, 5.428], [5.36, 6.877, 8.932], [1.15, 7.134, 1.74], [3.503, 8.325, 5.715], [1.284, 2.953, 6.515], [9.877, 0.336, 3.1], [5.414, 9.35, 7.313], [7.967, 6.662, 6.539], [4.044, 7.023, 3.432], [9.955, 6.324, 10.111], [2.887, 3.938, 8.118], [10.173, 8.152, 6.529], [5.656, 1.186, 8.891], [2.983, 6.481, 8.37], [5.051, 1.881, 3.701], [9.087, 7.078, 3.783], [5.571, 4.18, 8.36], [8.937, 0.549, 0.406], [3.118, 0.736, 5.965], [8.558, 8.238, 1.447], [5.714, 4.362, 3.376], [3.726, 3.612, 5.233], [8.176, 8.623, 8.354], [1.424, 7.781, 4.255], [9.525, 4.949, 5.283], [1.428, 9.61, 0.997], [0.572, 5.64, 7.778], [10.156, 0.665, 5.811], [3.424, 4.532, 2.49], [0.403, 2.656, 9.077], [5.255, 9.574, 4.508], [5.656, 4.633, 0.821], [7.717, 5.719, 8.96], [3.802, 8.963, 9.54], [6.681, 4.169, 5.961], [7.87, 0.777, 7.723], [1.84, 4.846, 0.023], [5.687, 1.854, 6.201], [3.168, 1.539, 1.699], [0.174, 2.858, 1.42], [8.384, 5.319, 1.662], [2.372, 9.052, 7.564], [0.948, 5.034, 3.182], [1.993, 5.411, 5.378], [8.189, 2.356, 4.404], [4.414, 9.324, 1.825], [3.821, 6.606, 0.881], [6.425, 9.321, 0.019], [6.189, 6.955, 1.622], [1.807, 2.611, 3.918], [2.556, 1.097, 9.275], [8.687, 3.045, 7.087], [6.65, 7.268, 4.075], [5.754, 1.343, 1.369]], "Ti": [[3.936, 8.01, 7.588], [8.544, 0.604, 4.176], [5.101, 7.862, 0.344], [0.388, 6.154, 4.517], [9.16, 9.638, 7.057], [0.104, 8.239, 0.801], [10.176, 1.997, 7.345]]}}, "structure_relaxed_by_dft": {"cubic_cell_side_angstrom": 10.197, "positions_angstrom": {"Al": [[7.742, 6.895, 2.502], [8.009, 7.645, 5.066], [5.449, 3.231, 4.852], [4.995, 7.746, 4.738], [6.682, 9.818, 8.492], [2.217, 2.863, 9.388], [1.832, 4.688, 6.95], [4.872, 5.761, 2.37], [2.525, 4.363, 3.971], [9.319, 2.201, 0.101], [1.426, 6.306, 9.217], [5.446, 0.273, 2.963], [1.725, 9.714, 9.057], [7.703, 9.827, 1.178], [7.361, 4.752, 0.253], [2.599, 2.285, 5.469], [4.847, 0.275, 5.976], [8.332, 3.712, 5.453]], "Hf": [[1.387, 1.265, 2.49], [6.338, 5.751, 7.336], [6.692, 2.522, 7.838], [9.185, 6.856, 8.162], [2.644, 8.262, 2.597], [1.716, 9.254, 5.591], [4.281, 0.637, 0.122], [4.775, 3.014, 1.979], [4.062, 5.004, 9.555], [0.254, 4.924, 1.369]], "O": [[2.257, 9.984, 3.629], [7.24, 10.158, 2.861], [0.251, 0.261, 8.185], [5.086, 6.8, 6.296], [0.814, 8.099, 9.214], [7.902, 3.163, 9.865], [3.828, 3.075, 0.041], [8.073, 9.376, 5.413], [5.345, 6.878, 8.909], [1.152, 7.102, 1.72], [3.486, 8.307, 5.693], [1.285, 2.968, 6.493], [9.867, 0.322, 3.089], [5.391, 9.339, 7.302], [7.95, 6.653, 6.523], [4.038, 7.01, 3.423], [9.936, 6.305, 10.088], [2.888, 3.917, 8.111], [10.148, 8.138, 6.513], [5.65, 1.178, 8.881], [2.97, 6.461, 8.349], [5.046, 1.874, 3.703], [9.082, 7.072, 3.774], [5.561, 4.172, 8.354], [8.912, 0.56, 0.397], [3.111, 0.736, 5.952], [8.546, 8.228, 1.442], [5.714, 4.356, 3.379], [3.725, 3.616, 5.229], [8.155, 8.608, 8.342], [1.421, 7.771, 4.23], [9.507, 4.929, 5.27], [1.42, 9.589, 1.003], [0.576, 5.626, 7.763], [10.144, 0.678, 5.805], [3.425, 4.525, 2.481], [0.4, 2.658, 9.061], [5.246, 9.554, 4.508], [5.651, 4.629, 0.817], [7.695, 5.715, 8.948], [3.773, 8.947, 9.533], [6.668, 4.162, 5.959], [7.845, 0.764, 7.696], [1.835, 4.828, 0.023], [5.676, 1.851, 6.197], [3.171, 1.534, 1.707], [0.19, 2.854, 1.421], [8.373, 5.313, 1.663], [2.367, 9.048, 7.542], [0.952, 5.041, 3.192], [2.002, 5.42, 5.378], [8.161, 2.345, 4.391], [4.406, 9.312, 1.824], [3.815, 6.595, 0.877], [6.415, 9.298, 0.013], [6.178, 6.945, 1.613], [1.802, 2.619, 3.918], [2.534, 1.096, 9.28], [8.671, 3.031, 7.074], [6.641, 7.256, 4.065], [5.757, 1.326, 1.367]], "Ti": [[3.921, 7.993, 7.564], [8.526, 0.594, 4.158], [5.088, 7.853, 0.337], [0.393, 6.151, 4.54], [9.142, 9.638, 7.057], [0.105, 8.225, 0.8], [10.175, 2.001, 7.318]]}}, "run_times": ["melt and quench on the learned potential PET-MAD-S 1.6 (with VASP's single points, to correct its pressure), 6 runs (96 to 99 atoms): 5,063 to 6,967 s each on 4 vCPUs (AMD EPYC).", "r²SCAN+rVV10 relaxation in VASP, 6 runs (96 to 99 atoms): 294 to 1,549 s each on 16 vCPUs (AMD EPYC, Intel Xeon).", "r²SCAN response to a field in VASP, 4 runs (96 to 99 atoms): 639 to 1,343 s each on 16 vCPUs (AMD EPYC, Intel Xeon).", "r²SCAN+rVV10 force constants in VASP, 4 runs (96 to 99 atoms): 699 to 1,108 s each on 16 vCPUs (AMD EPYC, Intel Xeon).", "r²SCAN+rVV10 elastic constants in VASP, 6 runs (96 to 99 atoms): 938 to 1,417 s each on 16 vCPUs (AMD EPYC, Intel Xeon).", "HSE06 levels in VASP, 4 runs (96 to 99 atoms): 144 to 185 s each on 16 vCPUs (AMD EPYC, Intel Xeon).", "r²SCAN optical spectrum in VASP, 4 runs (96 to 99 atoms): 514 to 1,039 s each on 16 vCPUs (AMD EPYC, Intel Xeon)."]}